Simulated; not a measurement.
{"material": "amorphous SiO₂/largely crystalline HfO₂ with an oxide layer of 50% Ge and 50% Mo", "family": "dipole layers between amorphous silica and largely crystalline hafnia", "design": {"dopant": "Mo", "codopant": "Ge", "share": 50}, "added_cations_1e14_per_cm2": {"Ge": 3.63, "Mo": 3.63}, "method": "Learned potentials made this structure. NEP89 quenched the two films, and PET-MAD relaxed them, and then, with every mass set to 25 u, melted the middle of the stack at 5000 K, held it at 3200 K for 4.5 ps, cooled it to 1400 K in 9 ps and then to 100 K, and relaxed it. r²SCAN at 500 eV (PAW, Γ point, dipole correction) then relaxed it for up to 12 steps, towards 0.12 eV/Å. Atoms tagged 0 stayed where the potentials put them, and those tagged 2 moved as one body. The undoped stacks' and crystalline oxides' values were calculated beforehand in the DFT code, with the same PAW files. A threshold shift is the vacuum step of a blank, which is the same stack with a layer of HfO₂, less this stack's.", "check_against_measurements": "This method missed its check: for six elements, differences between mean shifts were 0.32 V off, where 0.25 was allowed and predicting no change gives 0.44. That supports a large change's direction, and not its size. The other quantities are unchecked. No measured shift was compared for Ge. No measured shift was compared for Mo.", "limits": "There is no silicon channel, gate metal or fixed charge, and the layer was put at the interface by hand. The potentials have no explicit long-range electrostatics. PET-MAD's energies favour large dipoles more than r²SCAN's do, so it probably exaggerates differences between layers. The slab's free faces can set its gap. The melt's height is fixed by an assumed volume for each oxide, which the added thickness mostly repeats.", "note": "This is one small glass. Its step scatters from glass to glass by 0.6 to 1.2 V, depending on the layer, so only the mean of many is a prediction. A state's shares are as the DFT code divides it among the atoms, and another division would give other shares.", "zero_of_the_shifts": "The blank only adds HfO₂ to HfO₂, which should shift nothing, yet its vacuum step lies 0.26 ± 0.05 V from that of the stack with no layer, for an unknown cause. So the zero of these shifts is unsure by about that much, and those from the blank were mostly more negative than the measured ones.", "threshold_shift_of_all_cells_V": {"mean": -0.362, "standard_error": 0.067, "cells": 127, "mean_from_the_stack_with_no_layer": -0.097}, "r2SCAN": {"vacuum_step_hafnia_less_silica_eV": -2.644, "slab_gap_eV": 2.32, "highest_filled_state_shares": {"Si": 0.03, "O": 0.95, "Hf": 0.01, "Mo": 0.01, "Ge": 0.0}, "lowest_empty_state_shares": {"Si": 0.0, "O": 0.35, "Hf": 0.03, "Mo": 0.62, "Ge": 0.0}, "threshold_shift_V": 1.104, "largest_force_left_eV_per_angstrom": 0.112, "dopants": {"Ge": {"effective_coordination_number": 3.95, "oxygen_bond_angstrom": 1.76, "share_of_its_oxygens_on_Si": 0.07, "share_of_its_oxygens_on_Hf": 0.86}, "Mo": {"effective_coordination_number": 3.83, "oxygen_bond_angstrom": 1.788, "share_of_its_oxygens_on_Si": 0.12, "share_of_its_oxygens_on_Hf": 0.59}}, "Si_O_Si_bridges": 45, "oxygens_on_one_Si": 6, "O_O_bonds": 0}, "structure_from_the_learned_potentials": {"cell_angstrom": [10.5, 10.5, 31.0], "elements": "Si O Si O O O O Si Si Si O Si Si O O O O O Si O O O Si Si O O Si O O Si Si O Si O O O O O Si O O Si O O O O O Si Si O O O O Si Si O O O O O O Si Si O O O O Si O Si O O O Hf Hf O Hf Hf O Hf Hf O O O O O O O O O Hf Hf Hf O O O O O O O Hf Hf Hf Hf O O O O Hf O O O Hf O O Hf O O O O O Hf O O O O O Hf O O O O Hf O Hf Hf Hf Hf O O O O O Hf O Mo O Ge O O O Ge Mo Ge O O O O O O O O O O O Mo Ge O Mo O O O", "tags": "1111100100001101100111010101011000010011100001010010110000011100101110112221112112112111112221111212111212121111121222121121221211121111121112211111111111111111111111111111", "positions_angstrom": [[6.375, 7.051, 9.958], [9.253, 8.644, 16.361], [1.035, 2.631, 10.587], [3.394, 0.823, 12.318], [7.334, 0.484, 10.287], [4.228, 0.771, 6.412], [3.615, 0.023, 8.766], [4.065, 5.642, 9.675], [8.544, 1.323, 6.528], [1.654, 8.799, 7.032], [7.317, 7.693, 6.509], [6.32, 3.353, 6.564], [8.668, 3.786, 11.177], [7.398, 3.387, 10.256], [10.498, 6.438, 8.953], [9.097, 5.322, 10.906], [9.907, 2.751, 10.917], [3.289, 8.769, 6.863], [4.272, 9.977, 7.381], [6.861, 8.496, 10.443], [0.808, 9.97, 12.34], [1.135, 5.913, 11.304], [1.027, 1.058, 6.243], [5.94, 3.046, 9.629], [3.034, 5.487, 8.429], [5.132, 1.999, 10.603], [7.544, 6.204, 7.151], [4.833, 7.053, 9.41], [8.376, 9.32, 8.392], [4.948, 1.189, 12.023], [6.445, 3.498, 13.404], [3.107, 3.1, 7.538], [0.102, 6.146, 7.373], [7.594, 2.522, 5.979], [7.888, 10.376, 6.112], [8.482, 9.651, 12.256], [9.104, 5.886, 6.844], [1.35, 9.315, 8.574], [2.182, 0.028, 13.098], [9.845, 10.382, 10.203], [3.72, 5.669, 11.304], [2.081, 4.222, 8.073], [1.308, 1.248, 7.849], [0.946, 4.78, 7.066], [2.177, 1.953, 5.465], [10.466, 4.497, 13.446], [8.712, 1.345, 8.172], [7.092, 9.787, 11.387], [7.343, 9.203, 7.112], [6.665, 4.953, 6.571], [5.719, 2.08, 13.172], [1.139, 9.95, 5.985], [5.75, 10.262, 12.12], [5.02, 6.022, 12.329], [8.544, 0.18, 9.296], [5.803, 9.532, 7.504], [6.145, 2.661, 8.042], [0.892, 7.412, 6.724], [7.179, 6.339, 8.73], [8.012, 3.572, 12.74], [1.301, 3.625, 9.341], [9.976, 9.451, 11.536], [2.012, 0.276, 8.96], [4.918, 3.121, 5.727], [5.372, 4.58, 12.971], [10.025, 1.533, 5.883], [1.635, 1.126, 10.273], [10.32, 6.388, 10.573], [5.066, 4.389, 9.552], [3.613, 2.255, 6.238], [6.323, 6.232, 11.356], [9.994, 7.893, 11.119], [2.074, 9.573, 23.686], [9.08, 7.902, 24.817], [0.341, 5.465, 23.208], [0.351, 6.217, 21.256], [9.118, 2.472, 22.534], [9.226, 3.965, 14.827], [9.09, 4.476, 23.714], [5.158, 8.506, 17.626], [5.47, 7.822, 21.031], [7.331, 6.657, 24.944], [7.225, 7.548, 14.684], [7.487, 0.955, 22.393], [5.578, 1.51, 24.391], [3.868, 8.879, 21.531], [7.308, 8.709, 21.239], [2.194, 6.392, 14.198], [3.788, 3.508, 22.304], [5.671, 1.451, 20.772], [3.821, 0.174, 24.223], [7.322, 0.174, 24.235], [5.578, 7.91, 24.81], [5.223, 4.338, 20.459], [3.833, 1.009, 22.423], [7.486, 0.233, 15.431], [5.529, 2.249, 16.639], [3.833, 9.096, 25.527], [9.002, 1.724, 20.493], [9.081, 1.506, 24.407], [0.365, 0.181, 20.48], [6.48, 3.978, 16.947], [3.888, 5.35, 19.312], [3.841, 5.469, 23.207], [4.784, 4.687, 17.744], [2.08, 1.51, 24.389], [7.379, 6.014, 21.08], [2.069, 7.003, 23.01], [3.9, 0.252, 20.523], [3.701, 1.586, 18.854], [9.586, 6.923, 19.149], [4.319, 10.181, 17.004], [2.045, 2.608, 22.669], [5.591, 4.482, 23.704], [2.202, 4.125, 19.171], [0.32, 0.172, 24.234], [5.571, 7.002, 23.004], [3.83, 6.655, 24.947], [5.47, 9.636, 19.67], [0.326, 9.092, 25.535], [4.516, 7.513, 16.07], [7.335, 0.182, 20.372], [7.32, 9.095, 25.535], [0.191, 2.916, 15.638], [2.09, 4.48, 23.705], [0.331, 6.651, 24.953], [7.351, 3.567, 21.93], [7.346, 5.466, 23.206], [0.315, 3.532, 22.182], [0.688, 5.677, 17.32], [3.781, 6.289, 21.305], [5.58, 9.575, 23.675], [1.789, 4.824, 12.851], [0.37, 8.804, 21.529], [9.144, 2.362, 18.391], [9.215, 7.784, 20.989], [5.497, 2.502, 22.542], [2.077, 7.905, 24.815], [7.615, 0.773, 18.387], [10.045, 4.111, 19.217], [0.253, 0.984, 22.374], [9.084, 6.999, 23.009], [9.074, 9.569, 23.689], [2.103, 7.787, 21.076], [2.69, 3.688, 14.363], [8.09, 7.14, 16.052], [7.08, 8.682, 17.404], [6.925, 4.434, 20.361], [7.404, 3.653, 18.922], [6.966, 3.878, 14.901], [9.652, 0.82, 16.961], [1.797, 2.479, 15.148], [8.302, 10.213, 16.798], [4.15, 1.384, 17.106], [4.98, 7.136, 19.165], [4.614, 7.112, 13.378], [1.689, 0.922, 14.346], [0.583, 1.558, 18.798], [2.563, 2.104, 16.759], [2.053, 8.336, 15.952], [8.48, 3.348, 16.789], [7.052, 6.032, 17.04], [2.114, 6.679, 19.348], [1.87, 3.122, 11.836], [9.228, 5.871, 15.489], [3.137, 7.761, 14.779], [2.098, 2.401, 19.025], [9.202, 9.667, 19.926], [0.415, 5.668, 18.968], [2.116, 9.73, 19.969], [2.143, 1.757, 20.741], [2.97, 9.208, 13.623]]}, "structure_after_r2SCAN": {"cell_angstrom": [10.5, 10.5, 31.0], "elements": "Si O Si O O O O Si Si Si O Si Si O O O O O Si O O O Si Si O O Si O O Si Si O Si O O O O O Si O O Si O O O O O Si Si O O O O Si Si O O O O O O Si Si O O O O Si O Si O O O Hf Hf O Hf Hf O Hf Hf O O O O O O O O O Hf Hf Hf O O O O O O O Hf Hf Hf Hf O O O O Hf O O O Hf O O Hf O O O O O Hf O O O O O Hf O O O O Hf O Hf Hf Hf Hf O O O O O Hf O Mo O Ge O O O Ge Mo Ge O O O O O O O O O O O Mo Ge O Mo O O O", "tags": "1111100100001101100111010101011000010011100001010010110000011100101110112221112112112111112221111212111212121111121222121121221211121111121112211111111111111111111111111111", "positions_angstrom": [[6.371, 7.035, 9.957], [9.158, 8.398, 16.112], [1.044, 2.61, 10.574], [3.394, 0.716, 12.248], [7.343, 0.471, 10.303], [4.228, 0.771, 6.412], [3.615, 0.023, 8.766], [4.065, 5.629, 9.662], [8.544, 1.323, 6.528], [1.654, 8.799, 7.032], [7.317, 7.693, 6.509], [6.32, 3.353, 6.564], [8.674, 3.736, 11.137], [7.392, 3.352, 10.237], [10.498, 6.438, 8.953], [9.082, 5.279, 10.889], [9.917, 2.713, 10.892], [3.289, 8.769, 6.863], [4.272, 9.977, 7.381], [6.912, 8.463, 10.421], [0.802, 9.904, 12.325], [1.099, 5.86, 11.329], [1.027, 1.058, 6.243], [5.928, 3.024, 9.618], [3.034, 5.487, 8.429], [5.124, 1.948, 10.563], [7.544, 6.204, 7.151], [4.829, 7.047, 9.422], [8.376, 9.32, 8.392], [4.94, 1.094, 11.954], [6.44, 3.378, 13.318], [3.107, 3.1, 7.538], [0.102, 6.146, 7.373], [7.594, 2.522, 5.979], [7.888, 10.376, 6.112], [8.481, 9.618, 12.263], [9.104, 5.886, 6.844], [1.35, 9.315, 8.574], [2.21, -0.097, 13.042], [9.837, 10.355, 10.207], [3.692, 5.626, 11.284], [2.081, 4.222, 8.073], [1.308, 1.248, 7.849], [0.946, 4.78, 7.066], [2.177, 1.953, 5.465], [10.476, 4.337, 13.412], [8.712, 1.345, 8.172], [7.108, 9.746, 11.37], [7.343, 9.203, 7.112], [6.665, 4.953, 6.571], [5.722, 1.958, 13.116], [1.139, 9.95, 5.985], [5.73, 10.164, 12.066], [4.993, 5.927, 12.306], [8.544, 0.18, 9.296], [5.803, 9.532, 7.504], [6.145, 2.661, 8.042], [0.892, 7.412, 6.724], [7.179, 6.339, 8.73], [8.022, 3.463, 12.697], [1.316, 3.624, 9.35], [9.962, 9.407, 11.522], [2.012, 0.276, 8.96], [4.918, 3.121, 5.727], [5.382, 4.453, 12.849], [10.025, 1.533, 5.883], [1.618, 1.102, 10.276], [10.303, 6.354, 10.564], [5.068, 4.377, 9.566], [3.613, 2.255, 6.238], [6.294, 6.245, 11.376], [9.966, 7.847, 11.121], [2.007, 9.167, 23.539], [9.013, 7.495, 24.67], [0.274, 5.059, 23.061], [0.282, 5.819, 21.114], [9.057, 2.058, 22.379], [9.211, 3.746, 14.731], [9.023, 4.069, 23.567], [5.102, 8.214, 17.544], [5.398, 7.447, 20.904], [7.264, 6.25, 24.797], [7.082, 7.154, 14.586], [7.43, 0.536, 22.25], [5.511, 1.103, 24.244], [3.805, 8.512, 21.41], [7.242, 8.318, 21.09], [1.986, 6.342, 14.234], [3.718, 3.112, 22.157], [5.608, 1.076, 20.652], [3.754, -0.232, 24.076], [7.255, -0.233, 24.088], [5.511, 7.504, 24.663], [5.156, 3.998, 20.332], [3.744, 0.626, 22.287], [7.305, -0.087, 15.262], [5.523, 1.959, 16.517], [3.766, 8.69, 25.38], [8.958, 1.33, 20.358], [9.014, 1.099, 24.26], [0.304, -0.196, 20.313], [6.439, 3.719, 16.834], [3.811, 4.992, 19.169], [3.774, 5.062, 23.06], [4.712, 4.361, 17.615], [2.013, 1.103, 24.242], [7.342, 5.612, 20.948], [2.002, 6.596, 22.863], [3.826, -0.113, 20.389], [3.675, 1.217, 18.738], [9.529, 6.553, 18.998], [4.332, 9.902, 16.853], [1.979, 2.198, 22.512], [5.524, 4.076, 23.556], [2.138, 3.745, 19.062], [0.253, -0.235, 24.087], [5.504, 6.595, 22.857], [3.763, 6.248, 24.8], [5.408, 9.282, 19.539], [0.259, 8.685, 25.388], [4.36, 7.2, 16.073], [7.282, -0.202, 20.218], [7.253, 8.688, 25.388], [0.176, 2.707, 15.576], [2.023, 4.073, 23.558], [0.264, 6.244, 24.806], [7.281, 3.16, 21.788], [7.279, 5.06, 23.059], [0.247, 3.126, 22.052], [0.634, 5.256, 17.199], [3.7, 5.916, 21.175], [5.512, 9.168, 23.528], [1.784, 4.763, 12.845], [0.301, 8.416, 21.377], [9.078, 2.017, 18.215], [9.146, 7.392, 20.835], [5.422, 2.107, 22.406], [2.01, 7.499, 24.668], [7.567, 0.418, 18.247], [9.972, 3.736, 19.115], [0.202, 0.574, 22.226], [9.016, 6.592, 22.862], [9.007, 9.163, 23.542], [2.042, 7.414, 20.938], [2.682, 3.629, 14.398], [7.989, 6.864, 15.957], [7.02, 8.378, 17.244], [6.857, 4.044, 20.23], [7.32, 3.25, 18.8], [6.925, 3.722, 14.826], [9.506, 0.597, 16.705], [1.8, 2.359, 15.097], [8.201, 9.926, 16.588], [4.15, 1.097, 16.996], [4.902, 6.792, 19.049], [4.509, 6.904, 13.434], [1.793, 0.794, 14.322], [0.518, 1.176, 18.617], [2.555, 1.9, 16.729], [2.035, 8.366, 15.916], [8.448, 3.106, 16.679], [7.015, 5.748, 17.016], [2.034, 6.313, 19.214], [1.891, 3.077, 11.831], [9.178, 5.635, 15.432], [3.04, 7.64, 14.757], [2.047, 2.023, 18.804], [9.133, 9.278, 19.786], [0.349, 5.28, 18.843], [2.062, 9.342, 19.835], [2.064, 1.377, 20.566], [2.966, 9.05, 13.531]]}, "run_times": ["melt and quench of 2 cells with the learned potential PET-MAD, 64 runs (172 atoms): 2,213 to 8,244 s each on 4 vCPUs (AMD EPYC, Intel Xeon).", "r²SCAN relaxation, 128 runs (172 atoms): 115 to 1,035 s each on 16 vCPUs (AMD EPYC, Intel Xeon).", "HSE06 single point, 4 runs (172 atoms): 483 to 725 s each on 16 vCPUs (AMD EPYC, Intel Xeon)."]}